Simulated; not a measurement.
{"material": "amorphous SiO₂/largely crystalline HfO₂ with an oxide layer of Eu, at 3.6×10¹⁴ cations/cm²", "family": "thinner and thicker dipole layers between amorphous silica and largely crystalline hafnia", "design": {"dopant": "Eu", "codopant": null, "share": 50, "cations": 4}, "added_cations_1e14_per_cm2": {"Eu": 3.63}, "method": "Learned potentials made this structure. NEP89 quenched the two films, and PET-MAD relaxed them, and then, with every mass set to 25 u, melted the middle of the stack at 5000 K, held it at 3200 K for 4.5 ps, cooled it to 1400 K in 9 ps and then to 100 K, and relaxed it. r²SCAN in VASP at 420 eV (PAW, Γ point, dipole correction) then relaxed it for up to 12 steps, towards 0.12 eV/Å. Atoms tagged 0 stayed where the potentials put them, and those tagged 2 moved as one body. A threshold shift is the vacuum step of a blank, which is the same stack with a layer of HfO₂, less this stack's. The learned potential is poor for open 4f shells, so it melted Y in place of Eu, and only the DFT relaxation tells the two apart. There Eu is trivalent, with its 4f electrons held in the core, so their levels are left out of the gap. Our DFT code has no PAW file of Eu, Gd or Yb with 4f in the core, so VASP calculated these cells. The undoped ones are our DFT code's. The blank's layer has as many cations as this one. What HSE06 adds to the blank is taken from a blank with eight. No cell was tested for whether bonds still join the silica to the hafnia.", "check_against_measurements": "At this dose the method failed its check. With La, Al and Y, mean shifts from the blank were 0.165 V off, where predicting no shift gives 0.166, though the three came out in the measured order. From the stack with no layer, which wasn't the check's zero, they were 0.05 V off. The measured values were interpolated or scaled from other doses, and the other elements and quantities are unchecked at this one. No measured shift was compared for Eu.", "limits": "There is no silicon channel, gate metal or fixed charge, and the layer was put at the interface by hand. The potentials have no explicit long-range electrostatics. PET-MAD's energies favour large dipoles more than r²SCAN's do, so it probably exaggerates differences between layers. The slab's free faces can set its gap. The melt's height is fixed by an assumed volume for each oxide, which the added thickness mostly repeats.", "note": "This is one small glass. Its step scatters from glass to glass by 0.6 to 1.2 V, depending on the layer, so only the mean of many is a prediction. A state's shares are of its weight inside VASP's PAW spheres, and another division would give other shares.", "zero_of_the_shifts": "The blank only adds HfO₂ to HfO₂, which should shift nothing, yet its vacuum step lies 0.21 ± 0.05 V from that of the stack with no layer, for an unknown cause. So the zero of these shifts is unsure by about that much, and those from the blank were mostly more negative than the measured ones.", "threshold_shift_of_all_cells_V": {"mean": -0.26, "standard_error": 0.078, "cells": 127, "mean_from_the_stack_with_no_layer": -0.049}, "r2SCAN": {"vacuum_step_hafnia_less_silica_eV": -1.614, "slab_gap_eV": 4.223, "highest_filled_state_shares": {"O": 0.95, "Si": 0.0, "Hf": 0.0, "Eu": 0.05}, "lowest_empty_state_shares": {"O": 0.14, "Si": 0.0, "Hf": 0.86, "Eu": 0.0}, "threshold_shift_V": 0.531, "largest_force_left_eV_per_angstrom": 0.089, "dopants": {"Eu": {"effective_coordination_number": 5.23, "oxygen_bond_angstrom": 2.306, "share_of_its_oxygens_on_Si": 0.44, "share_of_its_oxygens_on_Hf": 0.67}}, "Si_O_Si_bridges": 44, "oxygens_on_one_Si": 8, "O_O_bonds": 0}, "structure_from_the_learned_potentials": {"cell_angstrom": [10.5, 10.5, 28.0], "elements": "O O Si Si Si Si O Si O O O Si O O O O O O O O Si Si Si Si O O O O O O O Si O O O O O O Si O Si O O O Si Si Si Si O O Si Si Si O O O Si O O O O O O Si Si Si O O O O O O Hf O O O Hf O Hf O O Hf Hf O Hf O O O O Hf O Hf Hf O O O O O O O O O O O O O O O O Hf O O Hf Hf O Hf O O O O Hf Hf Hf O Hf Hf Hf Hf O O O O O O Hf O O O O Hf Hf O O Hf Eu O O Eu O Eu O Eu O O", "tags": "0100001111100111010100100100001000100110110110111110111110110001001100001121112222212221222111221122212121111112122221121212122112112221121121211111111111", "positions_angstrom": [[1.488, 1.186, 6.982], [3.394, 1.443, 9.853], [5.208, 3.607, 6.326], [2.001, 6.512, 8.547], [0.108, 1.765, 7.677], [2.524, 10.424, 6.756], [7.448, 9.381, 13.16], [7.38, 0.458, 12.663], [3.133, 3.328, 11.635], [1.069, 1.602, 11.518], [6.709, 5.589, 14.442], [10.142, 4.735, 7.977], [2.964, 9.984, 8.275], [8.234, 8.291, 10.807], [4.56, 9.771, 10.501], [3.141, 8.942, 15.382], [0.076, 7.246, 5.183], [4.479, 6.94, 14.086], [6.92, 10.474, 6.195], [3.33, 0.781, 12.365], [5.449, 0.636, 6.529], [6.545, 5.991, 6.468], [3.946, 4.716, 11.534], [3.738, 6.014, 6.191], [5.057, 3.62, 7.943], [6.385, 7.12, 12.286], [7.717, 6.801, 5.712], [5.443, 2.107, 5.849], [2.614, 6.814, 5.359], [1.752, 9.341, 5.825], [2.186, 7.244, 9.932], [5.653, 4.68, 9.006], [9.348, 0.839, 7.167], [1.266, 7.563, 7.551], [8.212, 4.434, 11.97], [9.539, 5.99, 7.156], [3.376, 6.123, 7.776], [2.704, 8.647, 12.005], [8.308, 3.871, 10.481], [9.103, 8.836, 6.298], [3.858, 9.761, 11.994], [0.496, 1.875, 9.191], [10.342, 3.314, 7.196], [9.764, 10.396, 10.274], [5.67, 6.112, 13.347], [9.23, 7.217, 6.112], [2.676, 1.823, 11.264], [4.453, 8.468, 14.625], [4.508, 5.076, 10.064], [9.204, 4.541, 9.296], [10.268, 1.427, 10.541], [4.172, 0.146, 9.154], [2.126, 7.199, 11.536], [5.165, 4.709, 12.637], [8.982, 2.371, 10.721], [0.722, 6.941, 12.203], [7.783, 7.981, 12.339], [7.96, 9.428, 8.392], [8.602, 1.204, 13.472], [7.348, 0.219, 10.996], [6.523, 4.466, 5.9], [3.907, 4.44, 5.763], [3.986, 0.092, 6.009], [8.277, 9.731, 10.04], [1.427, 7.761, 5.934], [8.323, 10.082, 6.965], [6.784, 3.856, 9.863], [3.073, 5.968, 11.983], [5.176, 6.732, 6.001], [1.083, 5.178, 8.587], [6.45, 5.825, 8.119], [5.37, 0.556, 8.148], [7.511, 1.626, 18.702], [5.767, 3.08, 15.525], [7.556, 4.258, 20.995], [4.091, 5.164, 17.067], [6.087, 9.614, 17.357], [9.222, 5.804, 19.032], [7.557, 8.039, 22.374], [0.561, 6.792, 20.792], [4.056, 4.264, 21.004], [5.807, 5.375, 21.278], [4.054, 8.042, 22.38], [7.749, 8.369, 17.408], [5.807, 0.131, 21.287], [0.556, 4.263, 21.004], [9.306, 1.493, 22.767], [9.473, 5.91, 15.513], [2.305, 1.498, 22.774], [4.056, 2.794, 22.398], [5.806, 1.495, 22.764], [0.671, 6.536, 18.654], [7.378, 6.867, 18.678], [7.35, 5.712, 17.012], [2.306, 9.19, 22.811], [2.306, 3.943, 22.817], [5.455, 2.744, 18.505], [5.79, 8.656, 15.557], [9.303, 3.938, 22.816], [0.559, 9.517, 20.994], [4.049, 1.545, 20.811], [2.512, 7.658, 17.849], [2.305, 6.748, 22.758], [1.712, 5.499, 14.929], [7.555, 1.54, 20.809], [2.393, 2.613, 18.016], [0.409, 8.366, 14.974], [5.821, 5.53, 19.124], [5.904, 0.266, 19.128], [5.932, 4.148, 17.177], [5.485, 8.023, 18.506], [4.044, 6.793, 20.794], [0.276, 6.627, 14.129], [0.558, 8.04, 22.379], [5.808, 9.186, 22.806], [2.306, 0.136, 21.292], [7.556, 9.513, 20.988], [10.15, 2.572, 17.284], [4.525, 0.488, 16.849], [4.054, 9.517, 20.994], [1.428, 8.906, 16.554], [0.556, 2.793, 22.399], [3.926, 1.432, 18.56], [9.307, 6.743, 22.746], [0.686, 1.372, 18.502], [9.306, 5.374, 21.278], [2.306, 5.38, 21.283], [3.996, 6.592, 18.637], [7.774, 3.445, 17.982], [5.809, 3.94, 22.817], [7.52, 0.616, 16.925], [2.328, 0.246, 19.159], [5.804, 6.746, 22.745], [0.558, 1.545, 20.812], [7.556, 2.791, 22.395], [2.386, 5.527, 19.269], [9.297, 0.701, 19.163], [9.305, 9.184, 22.804], [2.822, 2.763, 15.208], [9.257, 4.414, 16.895], [9.308, 0.13, 21.287], [0.018, 8.07, 17.709], [7.554, 6.787, 20.79], [2.369, 4.264, 16.337], [7.82, 7.278, 15.408], [8.739, 3.294, 15.296], [6.137, 1.423, 13.14], [7.312, 3.425, 13.666], [4.717, 9.493, 13.35], [4.442, 1.489, 14.768], [0.682, 4.971, 17.365], [9.302, 1.236, 15.651], [8.799, 7.269, 13.358], [0.659, 0.244, 16.793]]}, "structure_after_r2SCAN": {"cell_angstrom": [10.5, 10.5, 28.0], "elements": "O O Si Si Si Si O Si O O O Si O O O O O O O O Si Si Si Si O O O O O O O Si O O O O O O Si O Si O O O Si Si Si Si O O Si Si Si O O O Si O O O O O O Si Si Si O O O O O O Hf O O O Hf O Hf O O Hf Hf O Hf O O O O Hf O Hf Hf O O O O O O O O O O O O O O O O Hf O O Hf Hf O Hf O O O O Hf Hf Hf O Hf Hf Hf Hf O O O O O O Hf O O O O Hf Hf O O Hf Eu O O Eu O Eu O Eu O O", "tags": "0100001111100111010100100100001000100110110110111110111110110001001100001121112222212221222111221122212121111112122221121212122112112221121121211111111111", "positions_angstrom": [[1.488, 1.186, 6.982], [3.386, 1.428, 9.856], [5.208, 3.607, 6.326], [2.001, 6.512, 8.547], [0.108, 1.765, 7.677], [2.524, 10.424, 6.756], [7.509, 9.205, 13.064], [7.413, 0.281, 12.569], [3.074, 3.297, 11.608], [1.036, 1.567, 11.526], [6.748, 5.453, 14.355], [10.142, 4.735, 7.977], [2.964, 9.984, 8.275], [8.3, 8.175, 10.706], [4.549, 9.734, 10.471], [3.204, 8.812, 15.265], [0.076, 7.246, 5.183], [4.538, 6.833, 13.967], [6.92, 10.474, 6.195], [3.308, 0.718, 12.34], [5.449, 0.636, 6.529], [6.545, 5.991, 6.468], [3.924, 4.659, 11.501], [3.738, 6.014, 6.191], [5.057, 3.62, 7.943], [6.451, 6.965, 12.176], [7.717, 6.801, 5.712], [5.443, 2.107, 5.849], [2.614, 6.814, 5.359], [1.752, 9.341, 5.825], [2.25, 7.263, 9.904], [5.653, 4.68, 9.006], [9.348, 0.839, 7.167], [1.266, 7.563, 7.551], [8.292, 4.437, 11.931], [9.539, 5.99, 7.156], [3.376, 6.123, 7.776], [2.689, 8.603, 12.012], [8.315, 3.857, 10.451], [9.103, 8.836, 6.298], [3.85, 9.705, 11.952], [0.465, 1.848, 9.201], [10.342, 3.314, 7.196], [9.766, 10.345, 10.284], [5.724, 5.981, 13.252], [9.23, 7.217, 6.112], [2.642, 1.783, 11.258], [4.527, 8.349, 14.516], [4.481, 5.041, 10.039], [9.203, 4.518, 9.274], [10.231, 1.386, 10.545], [4.172, 0.146, 9.154], [2.151, 7.159, 11.496], [5.17, 4.592, 12.564], [8.928, 2.324, 10.682], [0.73, 6.821, 12.081], [7.859, 7.812, 12.225], [7.96, 9.428, 8.392], [8.681, 1.018, 13.292], [7.32, 0.087, 10.919], [6.523, 4.466, 5.9], [3.907, 4.44, 5.763], [3.986, 0.092, 6.009], [8.305, 9.644, 10.002], [1.427, 7.761, 5.934], [8.323, 10.082, 6.965], [6.782, 3.86, 9.866], [3.097, 5.935, 11.955], [5.176, 6.732, 6.001], [1.083, 5.178, 8.587], [6.45, 5.825, 8.119], [5.37, 0.556, 8.148], [7.631, 1.388, 18.53], [5.848, 2.892, 15.426], [7.675, 4.003, 20.803], [4.218, 4.949, 16.907], [6.185, 9.401, 17.24], [9.341, 5.557, 18.86], [7.676, 7.784, 22.182], [0.68, 6.537, 20.601], [4.175, 4.009, 20.813], [5.926, 5.12, 21.086], [4.173, 7.787, 22.188], [7.851, 8.177, 17.335], [5.926, -0.125, 21.095], [0.675, 4.008, 20.812], [9.425, 1.238, 22.575], [9.575, 5.647, 15.339], [2.424, 1.243, 22.582], [4.175, 2.539, 22.206], [5.925, 1.24, 22.572], [0.788, 6.301, 18.481], [7.482, 6.629, 18.522], [7.479, 5.487, 16.875], [2.425, 8.935, 22.619], [2.425, 3.687, 22.625], [5.583, 2.496, 18.356], [5.873, 8.511, 15.431], [9.422, 3.683, 22.624], [0.678, 9.262, 20.802], [4.168, 1.29, 20.619], [2.601, 7.384, 17.656], [2.424, 6.493, 22.566], [1.837, 5.349, 14.784], [7.674, 1.285, 20.617], [2.518, 2.394, 17.88], [0.467, 8.135, 14.868], [5.926, 5.287, 18.956], [6.034, 0.025, 18.979], [6.051, 3.932, 17.075], [5.575, 7.766, 18.319], [4.163, 6.538, 20.602], [0.353, 6.409, 13.994], [0.677, 7.785, 22.187], [5.927, 8.931, 22.614], [2.425, -0.119, 21.1], [7.675, 9.258, 20.796], [10.272, 2.364, 17.164], [4.619, 0.255, 16.756], [4.173, 9.262, 20.802], [1.507, 8.678, 16.428], [0.675, 2.538, 22.207], [4.032, 1.224, 18.429], [9.426, 6.488, 22.554], [0.811, 1.16, 18.345], [9.425, 5.119, 21.086], [2.425, 5.125, 21.091], [4.098, 6.352, 18.458], [7.889, 3.202, 17.818], [5.928, 3.685, 22.625], [7.614, 0.383, 16.77], [2.441, 0.011, 18.991], [5.923, 6.491, 22.553], [0.677, 1.29, 20.62], [7.675, 2.536, 22.203], [2.501, 5.281, 19.09], [9.416, 0.464, 18.99], [9.424, 8.928, 22.612], [2.853, 2.601, 15.066], [9.369, 4.187, 16.756], [9.427, -0.125, 21.095], [0.107, 7.853, 17.588], [7.673, 6.532, 20.598], [2.477, 4.107, 16.182], [7.954, 7.135, 15.285], [8.87, 3.07, 15.166], [6.19, 1.252, 13.048], [7.377, 3.262, 13.57], [4.764, 9.411, 13.264], [4.482, 1.261, 14.665], [0.789, 4.76, 17.186], [9.449, 0.973, 15.477], [8.895, 7.1, 13.214], [0.788, 0.02, 16.663]]}, "run_times": ["melt and quench of 2 cells with the learned potential PET-MAD, 64 runs (154 atoms): 1,886 to 5,614 s each on 4 vCPUs (AMD EPYC, Intel Xeon).", "r²SCAN relaxation in VASP, 127 runs (154 atoms): 874 to 3,984 s each on 16 vCPUs (AMD EPYC, Intel Xeon).", "HSE06 single point in VASP, 4 runs (154 atoms): 1,485 to 1,872 s each on 16 vCPUs (AMD EPYC, Intel Xeon)."]}